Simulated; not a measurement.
{"fragment": "HCO", "formula": "CHO", "face": "RuAl(100)", "about": "Part of a network of reactions for the thermal atomic layer deposition of RuAl on itself. The slab was cut from the crystal at rev-vdW-DF2's lattice (a = 2.993 Å), and is 8.8 Å thick, with its lowest 57% of atoms held and Al outermost. In rev-vdW-DF2 it had the lowest surface energy of 8 endings of 5 low-index faces that aren't polar, each in its smallest cell, at chemical potentials midway between those of the film's equilibria with its two neighbouring solids. In rev-vdW-DF2's tests of this slab with Cl, CO and an adatom, a finer k-mesh than the energies' moved an energy of adsorption by up to 0.02 eV (0.9%), a wider cell (where the site was the same) by 0.02 eV (0.9%), and more held layers by 0.02 eV (1.2%), where the percentages are of those energies' mean size.", "method": "Plane-wave PAW DFT. rev-vdW-DF2 made the structures and vibrations, from starts that learned potentials proposed, and r²SCAN+rVV10, optB88-vdW and RPBE are single points on those structures. optB88-vdW is close kin to rev-vdW-DF2, so their agreement shows little, and RPBE has no dispersion, so it binds large fragments too weakly. A star marks what is adsorbed. Each fragment is alone in its cell on a clean face, where a film that grows is crowded and rough. Energies are electronic, with no zero-point energy unless they say so. The slab is Al48Ru36, with its lowest 48 atoms held, in a cell of 1.07 nm² by 25 Å, with a dipole correction. Its k-mesh is 2×2 shifted for structures and 3×3 for energies, which are extrapolated from a Gaussian smearing of 0.2 eV. Each energy had a search for lower electronic states. rev-vdW-DF2's also tested for a magnet, and the other methods have spin only where it found one. Free molecules and solids were relaxed in rev-vdW-DF2 too, in cells and meshes of their own, and each method has one cutoff for them and the slab. Atoms count as bonded within 1.22 times the sum of their covalent radii plus 0.1 Å, and hollows of different stacking aren't told apart. Wavenumbers are with the slab held still, so by the reduced mass the stretch of a bond to one of its atoms is too low, by up to about half where that atom is much the lighter.", "search": "The learned potential PET-MAD relaxed 40 starts, which were made by docking it at random sites. It then tried 16 changes to the lowest. Another learned potential relaxed 96 more starts. DFT relaxed 5 of the proposed structures.", "known_errors": ["Against 9 binding energies of H, O and small molecules on Ru, Rh and Ir, derived from measurements, the mean absolute error was 0.33 eV (29% of the mean size) in rev-vdW-DF2, 0.49 (43%) in r²SCAN+rVV10, 0.33 (29%) in optB88-vdW and 0.29 (25%) in RPBE. In rev-vdW-DF2, all of them were too strong. RPBE's error is mostly that of NH₃ and two alkanes, which it binds too weakly or not at all. In rev-vdW-DF2, 7 differences between them of over 0.2 eV (0.61 on average) were 25% off, and 100% had the right sign. So rev-vdW-DF2 missed our pass mark (0.2 eV and 25%, with differences under 50% off and 85% right in sign). Trends between faces are barely tested. No measured case had a halogen, a precursor or a large ligand, or was on Mo or a compound.", "A random 75 early fragments were searched again, about three times as hard and from another seed. In rev-vdW-DF2 that found a state over 0.1 eV lower (3% of a mean formation energy) in 6 of them, by at most 0.8 eV. The larger ones among them had had about 50 to 65 starts on PET-MAD, where later ones have 112."], "formation_energy_eV": {"reaction": "CH4(g) + H2O(g) → HCO* + 2.5 H2(g)", "rev-vdW-DF2": 1.21, "r²SCAN+rVV10": 1.6, "optB88-vdW": 1.01, "RPBE": 1.84, "range": "0.83 eV, 59% of their mean size (0.59 eV without RPBE)", "signs": "agree"}, "in_rev-vdW-DF2": {"bonded": "C to 2 Al; O to 2 Al", "bonds_to_the_slab_Å": {"C1–Al(s)": [2.05, 2.05], "O3–Al(s)": [1.92, 1.92]}, "own_bonds_Å": {"C1–H2": 1.1, "C1–O3": 1.54}, "bader_charge_e": -2.3, "bader_charges_e": {"C1": -0.93, "H2": 0.01, "O3": -1.38}, "work_function_eV": {"clean": 3.36, "with_it": 3.71}, "largest_move_of_a_slab_atom_Å": 0.29, "wavenumbers_cm-1": "237 340 365 453 485 661 671 1141 2943", "poses_and_their_eV_above_it_on_the_structures_mesh": [["C to 2 Al; O to 2 Al", 0.0], ["C to 1 Al; O to 1 Al", 0.02], ["C to 3 Al and 1 Ru; O to 2 Al", 0.06]], "structure_Å": "C1 0.00 0.00 1.42; H2 0.17 -0.11 2.50; O3 -1.28 0.85 1.26; Al(s) 1.44 0.73 0.15; Al(s) -0.12 -1.61 0.15; Al(s) -1.04 2.36 0.09; Al(s) -2.57 0.05 0.09"}, "run_times": ["a search for a fragment's poses with the learned potential PET-MAD (87 atoms): 88 s on 16 vCPUs (AMD EPYC).", "relaxations with a learned potential, and not DFT (87 atoms): 11 s on one shared H100.", "rev-vdW-DF2 relaxation of a slab, 6 runs (84 to 87 atoms): 28 to 135 s each on 16 vCPUs (AMD EPYC, Intel Xeon).", "rev-vdW-DF2 single point on a slab, with a search for lower electronic states, 4 runs (84 to 87 atoms): 19 to 323 s each on 16 vCPUs (AMD EPYC).", "r²SCAN+rVV10 single point on a slab, with a search for lower electronic states, 2 runs (84 to 87 atoms): 89 to 161 s each on 16 vCPUs (AMD EPYC).", "optB88-vdW single point on a slab, with a search for lower electronic states, 2 runs (84 to 87 atoms): 42 to 74 s each on 16 vCPUs (AMD EPYC).", "RPBE single point on a slab, with a search for lower electronic states, 2 runs (84 to 87 atoms): 21 to 45 s each on 16 vCPUs (AMD EPYC).", "rev-vdW-DF2 force constants of an adsorbate by finite differences in the DFT code (87 atoms): 323 s on 16 vCPUs (AMD EPYC)."]}